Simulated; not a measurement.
{"formula": "GaN", "space_group": "P6_3mc", "property": "a dopant's or impurity's charge states, levels and formation energy", "of": {"defect": "Rh on Ga's site"}, "series": ["Guests on Ga's site in GaN (P6_3mc)", "Rh on Ga's site in different crystals"], "results": {"r²SCAN": {"method": {"name": "r²SCAN supercell at one k-point, searched from several starting structures in PBEsol, corrected for its size, and set against HSE06's band edges, with the energies of the states that are stable or nearly so from a larger supercell of 140 atoms", "program": "VASP 6.6.1 for the supercells and the alignment of the band edges, and our DFT code for the host's permittivities, gap in HSE06 and competing phases, with our own scripts for the search, the relaxations and the size correction", "known_error": "As it's run here, against 33 measured levels of 4d and 5d metals on a site (21 in Si or Ge), this method was 0.18 eV off on average, or 14% of the gap (35% at worst), and mostly too high, where guessing mid-gap is 26% off. Any that it didn't find in the gap (5) count as at its edge. That passed our mark. The tests of the method as it's run here weren't blind: the calculation, and our rules for which values count, were refined after results on those cases had been seen, though nothing was fitted to them. Formation energies were checked only for 8 interstitial 3d metals in Si, and were 0.43 eV (16%) from measured ones on average, and mostly too low.", "formation_energies": "They are VASP's, all lowered by 0.01 eV, which is our DFT code's difference from it on single points at a charge of +1, each with its own elements. That is because VASP's PAW files here are lighter."}, "values": {"host_band_gap_in_HSE06_eV": 3.21, "stable_charges": [2, 1, 0, -1], "transition_levels": [{"charges": "+2/+1", "above_valence_band_eV": 1.07, "below_conduction_band_eV": 2.15}, {"charges": "+1/0", "above_valence_band_eV": 1.65, "below_conduction_band_eV": 1.57}, {"charges": "0/-1", "above_valence_band_eV": 2.23, "below_conduction_band_eV": 0.98}], "formation_energy_with_fermi_level_at_valence_band_top_eV": {"+2": 3.12, "+1": 4.18, "0": 5.83, "-1": 8.06, "-2": 11.9}, "formation_energy_with_fermi_level_in_mid_gap_eV": 5.79, "growth_for_these_energies": {"favours_the_defect": "most", "chemical_potentials_from_elements_at_0_K_eV": {"Rh": -1.24, "Ga": -0.27}, "in_equilibrium_with": ["N₂ gas at 1000 K and 1 bar", "solid Rh₃Ga₅ from the Materials Project"]}, "unpaired_electrons": {"+2": 0, "+1": 1, "0": 2, "-1": 3}, "capture_of_a_carrier": {"charge_before": 0, "captures": "hole", "zero_phonon_line_eV": 1.65, "relaxation_energy_eV": 0.49, "mean_phonon_energy_meV": 66, "huang_rhys_factor": 7.4, "classical_barrier_to_nonradiative_capture_eV": 0.69, "emission_peak_if_radiative_eV": 1.16, "emission_width_at_300_K_eV": 0.46}}, "bader_charges": {"method": "Bader's partition of r²SCAN's density in our DFT code, on VASP's structures and spins, in units of e. They are usually much smaller than formal charges.", "by_the_cell's_charge": {"+2": {"guest": 1.21, "atom_that_it_replaces": 1.67, "nearest_neighbours": [{"element": "N", "count": 4, "mean_charge": -1.33, "in_the_perfect_crystal": -1.67}]}, "+1": {"guest": 1.07, "atom_that_it_replaces": 1.67, "nearest_neighbours": [{"element": "N", "count": 4, "mean_charge": -1.41, "in_the_perfect_crystal": -1.67}]}, "0": {"guest": 0.91, "atom_that_it_replaces": 1.67, "nearest_neighbours": [{"element": "N", "count": 4, "mean_charge": -1.5, "in_the_perfect_crystal": -1.67}]}, "−1": {"guest": 0.72, "atom_that_it_replaces": 1.67, "nearest_neighbours": [{"element": "N", "count": 4, "mean_charge": -1.58, "in_the_perfect_crystal": -1.67}]}}}, "second_code": {"method": "Our DFT code repeated the stable states in r²SCAN as single points on VASP's structures and spins, with its own PAW files and its own energies of the elements. It then searched each for a lower electronic state, with the spin free and the atoms held. The structures, the band edges, any change in a larger supercell and any hydrogen-like estimate are taken from the first calculation, so those aren't checked.", "levels_above_valence_band": {"(+2/+1)": {"VASP_eV": 1.07, "dft_eV": 1.09, "difference_as_percent_of_the_gap": 0.7}, "(+1/0)": {"VASP_eV": 1.65, "dft_eV": 1.64, "difference_as_percent_of_the_gap": -0.2}, "(0/−1)": {"VASP_eV": 2.23, "dft_eV": 2.2, "difference_as_percent_of_the_gap": -1.0}}, "formation_energy_from_the_elements_in_mid_gap": {"VASP_eV": 4.83, "dft_eV": 4.82, "difference_as_percent": -0.3}, "search_by_charge": {"+2": "It found no state more than 0.05 eV lower.", "+1": "It found no state more than 0.05 eV lower.", "0": "It found no state more than 0.05 eV lower.", "−1": "It found no state more than 0.05 eV lower."}}, "g0w0": {"method": "Our DFT code ran G₀W₀ from r²SCAN, without spin–orbit coupling, on the host's own cell, with a k-mesh of 5×5×3, and on the defect's closed shells, with the supercell's 72 sites and one k-point. A closed shell's quasiparticle gives the level with the atoms held, and our own code corrects that for the cell's size, taking its charge as a point. VASP's energy of the relaxation that follows is added where an electron leaves, and subtracted where one arrives. A level that takes several electrons at once is the mean of its steps. These levels weren't converged in the cell's size or checked against measurements, and a d or f level can depend strongly on the functional from which G₀W₀ starts.", "host's_gap_eV": 3.54, "levels": {"(+2/+1)": {"r²SCAN's_level_as_percent_of_HSE06's_gap": 33, "G₀W₀'s_level_above_its_valence_band_eV": 1.04, "as_percent_of_its_gap": 29, "steps": [{"from_charge": 2, "to_charge": 1, "G₀W₀'s_level_with_the_atoms_held_eV": 1.49, "r²SCAN's_relaxation_energy_eV": 0.54, "change_in_a_larger_supercell_eV": 0.09}]}}}}, "HSE06": {"method": {"name": "HSE06 supercell at one k-point, with the atoms relaxed from where r²SCAN left them after a search in PBEsol, and corrected for its size, with r²SCAN's changes of energy in a larger supercell of 140 atoms", "program": "Our DFT code, after the semilocal runs in VASP 6.6.1, with our own scripts for the search, the relaxations and the size correction", "known_error": "As it's run here, against 33 measured levels of 4d and 5d metals on a site (21 in Si or Ge), this method was 0.12 eV off on average, or 10% of the gap (32% at worst), and mostly too high, where guessing mid-gap is 26% off. Any that it didn't find in the gap (6) count as at its edge. That passed our mark. The tests of the method as it's run here weren't blind: the calculation, and our rules for which values count, were refined after results on those cases had been seen, though nothing was fitted to them."}, "values": {"host_band_gap_eV": 3.21, "stable_charges": [2, 1, 0, -1], "transition_levels": [{"charges": "+2/+1", "above_valence_band_eV": 0.88, "below_conduction_band_eV": 2.33}, {"charges": "+1/0", "above_valence_band_eV": 1.45, "below_conduction_band_eV": 1.76}, {"charges": "0/-1", "above_valence_band_eV": 2.02, "below_conduction_band_eV": 1.2}], "capture_of_a_carrier": {"charge_before": 1, "captures": "electron", "zero_phonon_line_eV": 1.76, "relaxation_energy_eV": 0.61, "mean_phonon_energy_meV": 79, "huang_rhys_factor": 7.7, "classical_barrier_to_nonradiative_capture_eV": 0.55, "emission_peak_if_radiative_eV": 1.15, "emission_width_at_300_K_eV": 0.54}}}, "DD-RSH-CAM": {"method": {"name": "DD-RSH-CAM supercell at one k-point, with the atoms relaxed from where r²SCAN left them after a search in PBEsol, and corrected for its size, with r²SCAN's changes of energy in a larger supercell of 140 atoms", "program": "Our DFT code, after the semilocal runs in VASP 6.6.1, with our own scripts for the search, the relaxations and the size correction", "known_error": "As it's run here, against 31 measured levels of 4d and 5d metals on a site (21 in Si or Ge), this method was 0.17 eV off on average, or 13% of the gap (32% at worst), and mostly too high, where guessing mid-gap is 25% off. Any that it didn't find in the gap (6) count as at its edge. That passed our mark. It gave no value for 2 more. The tests of the method as it's run here weren't blind: the calculation, and our rules for which values count, were refined after results on those cases had been seen, though nothing was fitted to them."}, "values": {"host_band_gap_eV": 3.63, "stable_charges": [2, 1, 0, -1], "transition_levels": [{"charges": "+2/+1", "above_valence_band_eV": 1.15, "below_conduction_band_eV": 2.49}, {"charges": "+1/0", "above_valence_band_eV": 1.64, "below_conduction_band_eV": 1.99}, {"charges": "0/-1", "above_valence_band_eV": 2.19, "below_conduction_band_eV": 1.45}], "capture_of_a_carrier": {"charge_before": 1, "captures": "electron", "zero_phonon_line_eV": 1.99, "relaxation_energy_eV": 0.68, "mean_phonon_energy_meV": 79, "huang_rhys_factor": 8.6, "classical_barrier_to_nonradiative_capture_eV": 0.64, "emission_peak_if_radiative_eV": 1.31, "emission_width_at_300_K_eV": 0.57}}}}, "agreement": "The functionals r²SCAN, HSE06 and DD-RSH-CAM agree that this defect can turn positive (a donor level) or negative (an acceptor level), and that it is stable at a charge of +2, +1, 0 and −1. A level counts here however deep it is, and needn't dope the crystal. Of the levels that can be compared, (0/−1) differs most: r²SCAN, HSE06 and DD-RSH-CAM put it 69%, 63% and 60% of the way up their gaps, and differ by 9% of the gap. These results aren't independent: the hybrids start from r²SCAN's structures and spins, or from each other's, and try no other charge, and r²SCAN takes HSE06's band edges.", "formation_energy_from_the_elements_in_mid_gap": {"about": "The guest comes from its element at 0 K, and any atom that it replaces returns to its own, so no compound limits their chemical potentials. The Fermi level is in the middle of HSE06's gap, and each method has its own lowest charge there. The elements have r²SCAN's structures and magnetic orders in each method, but for weak moments and moves worth under 0.05 eV, and any change that r²SCAN found in a larger supercell is added in each. Unless it's noted otherwise, the r²SCAN and rev-vdW-DF2 values are VASP's, shifted by our DFT code's difference from it on single points in r²SCAN. The HSE06 value comes from the same code and supercells as its levels, with no dispersion forces. The rev-vdW-DF2 value comes from single points in VASP on r²SCAN's structures and spins, at each charge within 0.5 eV of the lowest in r²SCAN. HSE06's and rev-vdW-DF2's formation energies haven't been checked against measurements. The charge in mid-gap is +1 in r²SCAN, 0 in HSE06, +1 in rev-vdW-DF2. HSE06's value rests on elemental Rh, and a hybrid is poorly suited to a metal with partly filled d bands.", "r²SCAN": {"program": "VASP, shifted towards our DFT code", "charge": 1, "energy_eV": 4.82}, "HSE06": {"program": "our DFT code", "charge": 0, "energy_eV": 4.56, "by_charge_with_fermi_level_at_valence_band_top_eV": {"+2": 2.22, "+1": 3.1, "0": 4.56, "−1": 6.57}}, "rev-vdW-DF2": {"program": "VASP, shifted towards our DFT code", "charge": 1, "energy_eV": 4.79}, "agreement": {"on_the_sign": "they agree", "spread_eV": 0.26, "spread_as_percent_of_the_mean_size": 6}}, "explaining_quantities": {"about": "These are for the first supercell, and the charges that came out stable, except those whose energy is only an estimate. Each functional relaxes from the last one's structure, and stops once it's predicted to gain under 8 meV more (16 in r²SCAN, after its first step), so distances may be a few hundredths of an Å off its own minimum, or still the last one's. One k-point can split bonds that should be equal, by as much as 6% for a soft centre in a narrow gap, and so a splitting of that size doesn't show a real distortion. A guest's move off its site may be false too. Orbitals are Kohn–Sham ones at the supercell's one k-point, which misses the band edges, and count from that functional's own valence-band top with no correction for the cell's charge, so they aren't transition levels. The nearest atoms needn't all be bonded.", "host_band_edges_on_r²SCAN's_structure_with_the_mean_potentials_aligned": {"r²SCAN": {"valence_band_top_eV": 0.0, "conduction_band_bottom_eV": 2.33}, "HSE06": {"valence_band_top_eV": -0.56, "conduction_band_bottom_eV": 2.65}}, "host_static_permittivity_in_r²SCAN_principal_values": [9.6, 9.6, 10.6], "r²SCAN": {"moments_and_shares": "within VASP's atomic spheres", "nearest_atoms_of_the_replaced_atom_Å": {"N": [1.95, 1.95, 1.95, 1.95]}, "by_charge": {"+2": {"nearest_atoms_Å": {"N": [1.93, 1.94, 1.94, 1.96]}, "guest_off_its_site_Å": 0.06, "largest_move_of_a_host_atom_Å": 0.07, "the_cell's_moment_μB": 0, "highest_filled_orbital": {"eV": -0.26, "percent_on_the_guest": 4}, "lowest_empty_orbital": {"eV": 1.1, "percent_on_the_guest": 53}}, "+1": {"nearest_atoms_Å": {"N": [1.98, 2.0, 2.0, 2.01]}, "guest_off_its_site_Å": 0.09, "largest_move_of_a_host_atom_Å": 0.11, "the_cell's_moment_μB": 1, "moment_on_the_guest_μB": 0.58, "highest_filled_orbital": {"eV": 0.82, "percent_on_the_guest": 52}, "lowest_empty_orbital": {"eV": 1.5, "percent_on_the_guest": 55}}, "0": {"nearest_atoms_Å": {"N": [2.04, 2.04, 2.06, 2.09]}, "guest_off_its_site_Å": 0.03, "largest_move_of_a_host_atom_Å": 0.13, "the_cell's_moment_μB": 2, "moment_on_the_guest_μB": 1.26, "highest_filled_orbital": {"eV": 1.22, "percent_on_the_guest": 53}, "lowest_empty_orbital": {"eV": 1.72, "percent_on_the_guest": 55}}, "-1": {"nearest_atoms_Å": {"N": [2.12, 2.12, 2.13, 2.13]}, "guest_off_its_site_Å": 0.06, "largest_move_of_a_host_atom_Å": 0.22, "the_cell's_moment_μB": 3, "moment_on_the_guest_μB": 1.96, "highest_filled_orbital": {"eV": 1.54, "percent_on_the_guest": 52}, "lowest_empty_orbital": {"eV": 3.09, "percent_on_the_guest": 66}}}}, "HSE06": {"moments_and_shares": "Hirshfeld's and Voronoi's, in our DFT code", "nearest_atoms_of_the_replaced_atom_Å": {"N": [1.95, 1.95, 1.95, 1.95]}, "by_charge": {"+2": {"nearest_atoms_Å": {"N": [1.9, 1.9, 1.91, 1.93]}, "guest_off_its_site_Å": 0.06, "largest_move_of_a_host_atom_Å": 0.08, "the_cell's_moment_μB": 0, "highest_filled_orbital": {"eV": -0.3, "percent_on_the_guest": 1}, "lowest_empty_orbital": {"eV": 2.06, "percent_on_the_guest": 42}}, "+1": {"nearest_atoms_Å": {"N": [1.95, 1.97, 1.98, 1.98]}, "guest_off_its_site_Å": 0.09, "largest_move_of_a_host_atom_Å": 0.09, "the_cell's_moment_μB": 1, "moment_on_the_guest_μB": 0.58, "highest_filled_orbital": {"eV": 0.65, "percent_on_the_guest": 36}, "lowest_empty_orbital": {"eV": 2.45, "percent_on_the_guest": 44}}, "0": {"nearest_atoms_Å": {"N": [2.02, 2.03, 2.03, 2.07]}, "guest_off_its_site_Å": 0.03, "largest_move_of_a_host_atom_Å": 0.12, "the_cell's_moment_μB": 2, "moment_on_the_guest_μB": 1.28, "highest_filled_orbital": {"eV": 1.03, "percent_on_the_guest": 38}, "lowest_empty_orbital": {"eV": 2.65, "percent_on_the_guest": 46}}, "-1": {"nearest_atoms_Å": {"N": [2.11, 2.11, 2.12, 2.12]}, "guest_off_its_site_Å": 0.03, "largest_move_of_a_host_atom_Å": 0.2, "the_cell's_moment_μB": 3, "moment_on_the_guest_μB": 2.03, "highest_filled_orbital": {"eV": 1.35, "percent_on_the_guest": 38}, "lowest_empty_orbital": {"eV": 4.11, "percent_on_the_guest": 48}}}}, "DD-RSH-CAM": {"moments_and_shares": "Hirshfeld's and Voronoi's, in our DFT code", "nearest_atoms_of_the_replaced_atom_Å": {"N": [1.95, 1.95, 1.95, 1.95]}, "by_charge": {"+2": {"nearest_atoms_Å": {"N": [1.89, 1.9, 1.9, 1.92]}, "guest_off_its_site_Å": 0.05, "largest_move_of_a_host_atom_Å": 0.08, "the_cell's_moment_μB": 0, "highest_filled_orbital": {"eV": -0.32, "percent_on_the_guest": 1}, "lowest_empty_orbital": {"eV": 2.77, "percent_on_the_guest": 41}}, "+1": {"nearest_atoms_Å": {"N": [1.94, 1.97, 1.98, 1.98]}, "guest_off_its_site_Å": 0.08, "largest_move_of_a_host_atom_Å": 0.09, "the_cell's_moment_μB": 1, "moment_on_the_guest_μB": 0.63, "highest_filled_orbital": {"eV": 0.51, "percent_on_the_guest": 32}, "lowest_empty_orbital": {"eV": 3.13, "percent_on_the_guest": 43}}, "0": {"nearest_atoms_Å": {"N": [1.99, 2.03, 2.05, 2.12]}, "guest_off_its_site_Å": 0.03, "largest_move_of_a_host_atom_Å": 0.15, "the_cell's_moment_μB": 2, "moment_on_the_guest_μB": 1.4, "highest_filled_orbital": {"eV": 0.82, "percent_on_the_guest": 31}, "lowest_empty_orbital": {"eV": 3.23, "percent_on_the_guest": 44}}, "-1": {"nearest_atoms_Å": {"N": [2.12, 2.12, 2.12, 2.14]}, "guest_off_its_site_Å": 0.03, "largest_move_of_a_host_atom_Å": 0.21, "the_cell's_moment_μB": 3, "moment_on_the_guest_μB": 2.14, "highest_filled_orbital": {"eV": 1.14, "percent_on_the_guest": 32}, "lowest_empty_orbital": {"eV": 4.82, "percent_on_the_guest": 9}}}}}, "structure": {"host": {"relaxed_in": "r²SCAN", "relaxed_by": "our DFT code", "cell": {"a": 3.184, "c": 5.184}, "sites": [["Ga", "2b", "1/3", "2/3", 0], ["N", "2b", "1/3", "2/3", 0.3768]], "starting_structure": "a calculated one from the Materials Project"}, "defect_in_r²SCAN": {"supercell_vectors_Å": [[9.552, 0.0, 0.0], [4.776, 8.272, 0.0], [0.0, 0.0, 10.369]], "the_16_nearest_atoms_from_the_guest_by_charge_Å": {"+2": [["N", -1.59, -0.92, -0.59], ["N", 1.61, -0.9, -0.58], ["N", 0.03, 1.85, -0.59], ["N", 0.02, 0.01, 1.96], ["N", 0.01, 0.0, -3.18], ["Ga", -1.59, -0.92, -2.61], ["Ga", 0.02, 1.85, -2.6], ["Ga", 1.62, -0.91, -2.6], ["Ga", -3.22, 0.05, 0.08], ["Ga", -1.57, -2.81, 0.08], ["Ga", -1.62, 2.8, 0.07], ["Ga", 1.61, -2.8, 0.08], ["Ga", 1.67, 2.79, 0.08], ["Ga", -1.62, -0.94, 2.65], ["Ga", 3.25, 0.05, 0.08], ["Ga", 0.02, 1.89, 2.65]], "+1": [["N", -1.63, -0.97, -0.56], ["N", -0.07, 1.92, -0.55], ["N", -0.03, 0.0, 2.0], ["N", 1.62, -1.04, -0.58], ["N", -0.03, -0.03, -3.13], ["Ga", -0.04, 1.83, -2.54], ["Ga", 1.58, -0.97, -2.55], ["Ga", -1.63, -0.96, -2.55], ["Ga", 3.18, -0.02, 0.09], ["Ga", 1.59, 2.76, 0.1], ["Ga", -3.23, 0.0, 0.1], ["Ga", -1.67, 2.77, 0.1], ["Ga", 1.58, -0.96, 2.66], ["Ga", -1.61, -2.82, 0.1], ["Ga", -0.04, 1.85, 2.67], ["Ga", 1.57, -2.85, 0.1]], "0": [["N", 1.65, -1.03, -0.62], ["N", -0.07, 1.95, -0.63], ["N", -1.67, -0.96, -0.71], ["N", 0.05, 0.03, 2.08], ["Ga", 1.57, -0.95, -2.58], ["Ga", -0.04, 1.84, -2.58], ["Ga", 3.17, -0.02, 0.04], ["Ga", 1.57, 2.76, 0.04], ["Ga", -1.58, -0.91, 2.61], ["Ga", -1.6, -2.77, 0.01], ["Ga", -3.2, 0.0, 0.01], ["N", -0.02, -0.01, -3.2], ["Ga", 1.58, -2.81, 0.04], ["Ga", -1.65, 2.78, 0.04], ["Ga", -1.63, -0.94, -2.63], ["Ga", 0.0, 1.87, 2.64]], "-1": [["N", 1.71, -0.99, -0.76], ["N", -0.03, 0.01, 2.12], ["N", -0.03, 2.0, -0.75], ["N", -1.74, -0.98, -0.75], ["Ga", 1.57, -0.92, 2.57], ["Ga", 3.16, 0.0, -0.05], ["Ga", -0.03, 1.85, 2.57], ["Ga", 1.57, -2.75, -0.05], ["Ga", -1.63, -0.92, 2.57], ["Ga", 1.56, 2.77, -0.05], ["Ga", -1.62, -2.74, -0.05], ["Ga", -1.61, 2.77, -0.05], ["Ga", -3.21, 0.01, -0.05], ["Ga", 1.57, -0.92, -2.66], ["Ga", -0.03, 1.85, -2.65], ["Ga", -1.63, -0.92, -2.65]]}}}, "notes": {"on all the methods": ["Charges from +2 to −4 were calculated, in a supercell of 72 atoms whose images lie 9.6 Å apart. There, at one mean-value k-point, away from Γ, VASP relaxed 55 defect structures with PBEsol, and then, with r²SCAN, the best at each charge that the defect held. A relaxation stops, often at its first step in the second functional, once it is predicted to gain under 4 meV more in the first or 8 meV in the second (16 after its first step), and that gain is counted. One that runs out of steps may have up to 50 meV left. The size correction (after Kumagai and Oba) uses a static permittivity of 9.6 to 10.6 by axis. Of the structures in PBEsol, 16 began from random distortions, at charges of +2, +1, 0 and −1. Where PBEsol left other forms near the best there, the lowest few were relaxed in r²SCAN too. Last, seven in PBEsol began from the best structure of a nearby charge. That stage found no clearly lower state that is counted.", "An electron that might trap itself beside it wasn't sought.", "Only the nearest neighbours are listed, so longer bonds may be left out.", "Every value leaves out spin–orbit coupling, which in r²SCAN hardly changes the host's gap.", "The host was relaxed with its symmetry kept. On a coarser k-mesh that both codes took, VASP's gap with the supercell's PAW files differs from our DFT code's in HSE06 by −0.009 eV (−0.3%), and in DD-RSH-CAM by −0.003 eV (−0.1%).", "DD-RSH-CAM's share of exact exchange comes from the electronic permittivity in r²SCAN, and wasn't made self-consistent. Fitted to the screening in the random-phase approximation on r²SCAN's bands, its inverse range is 1.44 Å⁻¹.", "The search can still miss a lower structure. In 91 settled defects of a random sample, twelve further random starting structures at each charge that they held lowered the least energy at some Fermi level by over 0.1 eV in 11, in r²SCAN's first supercell. The median of those falls was 0.4 eV (17% of the gap), and the largest 1.9 eV. Counting unstable charges too, 27 of 424 states fell by over 0.1 eV. This record's values include no such further random structures.", "To scale any error here, 0.1 eV is 3.1% of this crystal's gap in HSE06. The tests and other runs of ours that the methods' notes cite mostly used earlier builds of the programs."], "on r²SCAN": ["Aligned by the mean electrostatic potential, HSE06's valence-band top lies 0.56 eV below r²SCAN's, and its conduction-band bottom 0.32 eV above r²SCAN's, whose gap is 2.33 eV with the supercell's settings. Unless it is said below, a deep level stays put while those edges move, so its depth changes by that edge's shift.", "With r²SCAN, VASP also relaxed the states that are stable or nearly so in a larger supercell, of 140 atoms whose images lie 12.2 Å apart, and corrected them likewise. That changed their energies by +0.07 eV at +2, +0.16 eV at +1, +0.08 eV at 0 and −0.02 eV at −1. The results include those changes, while the structures and the relaxation that follows a capture are the first cell's. Any other charge takes the change of the nearest one that was repeated. Counting from the valence-band top, the first cell alone gave (+2/+1) at 0.98 eV; (+1/0) at 1.72 eV; (0/−1) at 2.33 eV. A still larger cell might move the formation energy by up to as much again, either way.", "At a charge of 0, with two unpaired electrons and 72% of the atoms' spin on one Rh, it has 4 N at 2.04 to 2.09 Å, where Ga had 4 N at 1.95 Å. At a charge of −1, with three unpaired electrons and 75% of the atoms' spin on one Rh, it has 4 N at 2.13 Å, where Ga had 4 N at 1.95 Å. At a charge of +1, with one unpaired electron and 65% of the atoms' spin on one Rh, it has 4 N at 1.98 to 2.01 Å, where Ga had 4 N at 1.95 Å. At a charge of +2, it has 4 N at 1.93 to 1.96 Å, where Ga had 4 N at 1.95 Å.", "At a charge of 0 the defect can capture a hole from the valence-band top, which frees 1.65 eV. The atoms then move, by 1.5 amu^½ Å in mass-weighted distance, and give 0.49 eV to phonons, so the emission peaks at 1.16 eV. Of that relaxation, 0.15 eV is the correction for the cell's size, mostly for the ions' polarisation beyond it. The motion and its forces are only those within the cell. By the forces that set off that motion, the phonons' mean energy is 66 meV, and so the Huang–Rhys factor is 7.4. That makes the band 0.42 eV wide at half its height in the cold, and 0.46 eV at 300 K. The two states' parabolas cross 0.69 eV up, which is the classical barrier to capture without light. Any error in HSE06's gap passes into these energies. Stiff modes rule the phonons' mean energy, so the Huang–Rhys factor is a lower bound. This isn't the light of a transition within Rh's own d or f shells, which wasn't calculated. In our tests of an earlier version of this method in GaN, emission peaks were 0.15 to 0.9 eV too low, or 4 to 26% of its gap.", "Where Rh has a partly filled d or f shell, its levels are less sure, since r²SCAN misplaces such a shell.", "With the Fermi level at the valence-band top, the formation energy is 16.41 eV at a charge of −3 and 21.23 eV at −4. By these runs those charges are never stable, and in a larger cell the defect may not keep them.", "N₂ is taken as no richer than at 1000 K and 1 bar, and all else is at 0 K.", "HSE06 often makes so wide a gap too narrow, by a few tenths of an eV or, in the widest, by over 2 eV, so levels may lie further from one edge or both than is given, and one just inside the true gap may be missed. The edges' error also passes into the formation energies of charged states, and of those with a shallow or localised carrier.", "The chemical potentials rest on energies at 0 K in r²SCAN, by our DFT code, of the elements, the host and any competing phases, each relaxed within its symmetry and searched for lower magnetic states in small cells. Those phases were picked from lists of known and predicted crystals by earlier calculations and learned potentials' estimates, so one may have been missed. Unmeasured cells that seem to be only the host with a little of the guest weren't counted."], "on HSE06": ["Our DFT code then relaxed the perfect cell and seven of the defect's structures in HSE06, on the same lattice. The perfect cell's atoms hardly moved. The valence-band top and the gap of 3.21 eV are HSE06's by our DFT code for the crystal's own cell, whose atoms were relaxed likewise, but on a k-mesh and with its symmetry kept. That hardly changed the gap.", "At each structure's end our DFT code searched for a lower electronic state, with the net spin free. The atoms were held in that search, so it can miss a state that is lower only once they have moved. For the states that count it found none more than 0.03 eV lower.", "With r²SCAN, VASP also relaxed the states that are stable or nearly so in a larger supercell, of 140 atoms whose images lie 12.2 Å apart, and corrected them likewise. That changed their energies by +0.07 eV at +2, +0.16 eV at +1, +0.08 eV at 0 and −0.02 eV at −1. HSE06 wasn't run in that cell, and its energies at those charges are given the same changes. Any other charge takes the change of the nearest one that was repeated.", "As the Fermi level rises through the gap, the defect's charge goes from +2 to +1, then 0, then −1. (+2/+1) lies 0.88 eV above the valence-band top and 2.33 eV below the conduction-band bottom. (+1/0) lies 1.45 eV above the valence-band top and 1.76 eV below the conduction-band bottom. (0/−1) lies 2.02 eV above the valence-band top and 1.20 eV below the conduction-band bottom.", "Counting from the valence-band top, the study from r²SCAN's energies, in the same gap, has (+2/+1) at 1.07 eV; (+1/0) at 1.65 eV; (0/−1) at 2.23 eV.", "At a charge of 0, with two unpaired electrons and 64% of the atoms' spin on one Rh, it has 4 N at 2.02 to 2.07 Å, where Ga had 4 N at 1.95 Å. At a charge of +1, with one unpaired electron and 57% of the atoms' spin on one Rh, it has 4 N at 1.95 to 1.98 Å, where Ga had 4 N at 1.95 Å. At a charge of −1, with three unpaired electrons and 68% of the atoms' spin on one Rh, it has 4 N at 2.12 Å, where Ga had 4 N at 1.95 Å. At a charge of +2, it has 4 N at 1.90 to 1.93 Å, where Ga had 4 N at 1.95 Å.", "The defect's own relaxation in HSE06 gained 0.03 eV at +2, 0.02 eV at +1, 0.01 eV at 0, 0.01 eV at −1, 0.04 eV at −2, 0.05 eV at −3 and 0.03 eV at −4.", "At a charge of +1 the defect can capture an electron from the conduction-band bottom, which frees 1.76 eV. The atoms then move, by 1.5 amu^½ Å in mass-weighted distance, and give 0.61 eV to phonons, so the emission peaks at 1.15 eV. Of that relaxation, 0.17 eV is the correction for the cell's size, mostly for the ions' polarisation beyond it. The motion and its forces are only those within the cell. By the forces that set off that motion, the phonons' mean energy is 79 meV, and so the Huang–Rhys factor is 7.7. That makes the band 0.52 eV wide at half its height in the cold, and 0.54 eV at 300 K. The two states' parabolas cross 0.55 eV up, which is the classical barrier to capture without light. Any error in HSE06's gap passes into these energies. Stiff modes rule the phonons' mean energy, so the Huang–Rhys factor is a lower bound. This isn't the light of a transition within Rh's own d or f shells, which wasn't calculated. This hybrid's light, as it's calculated here, wasn't checked against measurement.", "Where Rh has a partly filled d or f shell, its levels are less sure, since its starting structures and spins come from semilocal functionals, and a hybrid too can misplace such a shell.", "HSE06 often makes so wide a gap too narrow, by a few tenths of an eV or, in the widest, by over 2 eV, so levels may lie further from one edge or both than is given, and one just inside the true gap may be missed."], "on DD-RSH-CAM": ["Our DFT code then relaxed the perfect cell and seven of the defect's structures in DD-RSH-CAM, on the same lattice. The perfect cell's atoms hardly moved. The valence-band top and the gap of 3.63 eV are DD-RSH-CAM's by our DFT code for the crystal's own cell, whose atoms were relaxed likewise, but on a k-mesh and with its symmetry kept. That hardly changed the gap. DD-RSH-CAM's share of exact exchange falls from 100% at short range to 18% at long range, which is the inverse of the crystal's electronic permittivity, and is half way between at 0.3 Å.", "At each structure's end our DFT code searched for a lower electronic state, with the net spin free. The atoms were held in that search, so it can miss a state that is lower only once they have moved. For the states that count it found none more than 0.03 eV lower.", "With r²SCAN, VASP also relaxed the states that are stable or nearly so in a larger supercell, of 140 atoms whose images lie 12.2 Å apart, and corrected them likewise. That changed their energies by +0.07 eV at +2, +0.16 eV at +1, +0.08 eV at 0 and −0.02 eV at −1. DD-RSH-CAM wasn't run in that cell, and its energies at those charges are given the same changes. Any other charge takes the change of the nearest one that was repeated.", "As the Fermi level rises through the gap, the defect's charge goes from +2 to +1, then 0, then −1. (+2/+1) lies 1.15 eV above the valence-band top and 2.49 eV below the conduction-band bottom. (+1/0) lies 1.64 eV above the valence-band top and 1.99 eV below the conduction-band bottom. (0/−1) lies 2.19 eV above the valence-band top and 1.45 eV below the conduction-band bottom.", "Counting from the valence-band top, the study from r²SCAN's energies, in HSE06's gap of 3.2 eV, has (+2/+1) at 1.07 eV; (+1/0) at 1.65 eV; (0/−1) at 2.23 eV. That puts (+2/+1) 2.15 eV, (+1/0) 1.57 eV and (0/−1) 0.98 eV below HSE06's conduction-band bottom.", "At a charge of 0, with two unpaired electrons and 69% of the atoms' spin on one Rh, it has 4 N at 1.99 to 2.12 Å, where Ga had 4 N at 1.95 Å. At a charge of +1, with one unpaired electron and 62% of the atoms' spin on one Rh, it has 4 N at 1.94 to 1.98 Å, where Ga had 4 N at 1.95 Å. At a charge of −1, with three unpaired electrons and 71% of the atoms' spin on one Rh, it has 4 N at 2.12 Å, where Ga had 4 N at 1.95 Å. At a charge of +2, it has 4 N at 1.89 to 1.92 Å, where Ga had 4 N at 1.95 Å.", "The defect's own relaxation in DD-RSH-CAM gained 0.06 eV at +2, 0.03 eV at +1, 0.06 eV at 0, 0.01 eV at −1, 0.06 eV at −2, 0.06 eV at −3 and 0.05 eV at −4.", "At a charge of +1 the defect can capture an electron from the conduction-band bottom, which frees 1.99 eV. The atoms then move, by 1.4 amu^½ Å in mass-weighted distance, and give 0.68 eV to phonons, so the emission peaks at 1.31 eV. Of that relaxation, 0.17 eV is the correction for the cell's size, mostly for the ions' polarisation beyond it. The motion and its forces are only those within the cell. By the forces that set off that motion, the phonons' mean energy is 79 meV, and so the Huang–Rhys factor is 8.6. That makes the band 0.55 eV wide at half its height in the cold, and 0.57 eV at 300 K. The two states' parabolas cross 0.64 eV up, which is the classical barrier to capture without light. Any error in DD-RSH-CAM's gap passes into these energies. Stiff modes rule the phonons' mean energy, so the Huang–Rhys factor is a lower bound. This isn't the light of a transition within Rh's own d or f shells, which wasn't calculated. This hybrid's light, as it's calculated here, wasn't checked against measurement.", "Where Rh has a partly filled d or f shell, its levels are less sure, since its starting structures and spins come from semilocal functionals, and a hybrid too can misplace such a shell."]}, "run_times": ["HSE06 single point, with a search for lower states, in our DFT code (72 atoms): 183 s on 8 vCPUs (AMD EPYC).", "HSE06 relaxation, with a search for lower states, in our DFT code (72 atoms): 93 s on 8 vCPUs (AMD EPYC).", "HSE06 band edges of the host in our DFT code (4 atoms): 6 s on 16 vCPUs (AMD EPYC).", "HSE06 relaxation of the host's own cell in our DFT code (4 atoms): 14 s on 8 vCPUs (Intel Xeon).", "HSE06 band edges of the host in our DFT code (4 atoms): 13 s on 8 vCPUs (AMD EPYC).", "HSE06 relaxation, with a search for lower states, in our DFT code, 7 runs (72 atoms): 14 to 38 s each on one H200.", "DD-RSH-CAM single point, with a search for lower states, in our DFT code (72 atoms): 326 s on 8 vCPUs (AMD EPYC).", "DD-RSH-CAM relaxation, with a search for lower states, in our DFT code (72 atoms): 157 s on 8 vCPUs (AMD EPYC).", "DD-RSH-CAM band edges of the host in our DFT code (4 atoms): 7 s on 16 vCPUs (AMD EPYC).", "DD-RSH-CAM relaxation of the host's own cell in our DFT code (4 atoms): 15 s on 8 vCPUs (AMD EPYC).", "DD-RSH-CAM band edges of the host in our DFT code (4 atoms): 21 s on 8 vCPUs (Intel Xeon).", "DD-RSH-CAM relaxation, with a search for lower states, in our DFT code, 7 runs (72 atoms): 25 to 53 s each on one H200.", "HSE06 single point, with a search for lower states, in our DFT code (72 atoms): 24 s on one H200.", "DD-RSH-CAM single point, with a search for lower states, in our DFT code (72 atoms): 51 s on one H200.", "HSE06 single point of a reference in our DFT code, 2 runs (1 to 4 atoms): 35 to 38 s each on 8 vCPUs (AMD EPYC).", "r²SCAN single point, with a search for lower states, in our DFT code, 5 runs (72 atoms): 39 to 187 s each on 8 vCPUs (AMD EPYC, Intel Xeon).", "r²SCAN single point of a reference in our DFT code, 2 runs (1 to 4 atoms): 4 to 5 s each on 8 vCPUs (AMD EPYC, Intel Xeon).", "G₀W₀ of the host in our DFT code (4 atoms): 4 s on 32 vCPUs (AMD EPYC).", "G₀W₀ of a doped supercell in our DFT code (72 atoms): 205 s on 16 vCPUs (Intel Xeon)."]}